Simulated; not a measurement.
{"formula": "ZnInAlO4", "space_group": "Cmcm", "property": "point defect", "of": {"defect": "O vacancy", "site": ["O", "8g", 0.2355, 0.5143, 0.25]}, "method": {"name": "HSE06 supercell at one k-point, with the atoms held where r²SCAN left them after a search in PBEsol, and corrected for its size", "program": "VASP 6.6.1, with our DFT code for the band gap and the permittivities, and pydefect 0.10.1 for the correction", "known_error": "Seven anion vacancies' levels were 0.5 eV from measured ones on average."}, "notes": ["Only the nearest neighbours are listed, so longer bonds may be left out.", "The remaining notes are on the crystal's structure and ground state.", "The gap of an oxide of Zn, Cd, In or tetravalent Sn in r²SCAN is often half the real one."], "caution": "Some of these results are doubtful; see the notes after them.", "values": {"host_band_gap_eV": 3.33, "stable_charges": [2, 0], "further_charges_may_be_stable": true, "transition_levels": [{"charges": "+2/0", "above_valence_band_eV": 2.35, "below_conduction_band_eV": 0.98}]}, "structure": {"cell": {"a": 5.771, "b": 8.797, "c": 6.348}, "sites": [["Zn", "4c", 0, 0.3353, 0.25], ["In", "4a", 0, 0, 0], ["Al", "4c", 0, 0.6494, 0.25], ["O", "8f", 0, 0.2409, 0.5213], ["O", "8g", 0.2355, 0.5143, 0.25]], "relaxed_in": "r²SCAN", "starting_structure": "a calculated one from the Alexandria database"}, "ground_state": {"method": "r²SCAN", "program": "our DFT code", "energy_above_hull_meV_per_atom": 92, "magnetic_order": "none"}, "notes_on_the_results": {"notes": ["Charges from +2 to 0 were calculated, in a supercell of 84 atoms whose images lie 9.7 Å apart. There, at one mean-value k-point, away from Γ, VASP relaxed eight defect structures with PBEsol, and then, with r²SCAN, the best at each charge that the defect held. A relaxation stops, often at its first step in the second functional, once it is predicted to gain under 4 meV more in the first or 8 meV in the second, and that gain is counted. One that runs out of steps may have up to 50 meV left. The size correction (after Kumagai and Oba) uses a static permittivity of 8.0 to 18.5 by axis. Of two sites it is on the one that is lowest at a charge of +2, by 0.43 eV in PBEsol. Its other charges were started only there, and on another site its levels may differ.", "VASP then ran HSE06 on three of the defect's structures and on the perfect cell, with the atoms held. Those are the states that were stable in r²SCAN or might become so, and the hybrid hasn't tested any other charge. The valence-band top is the perfect cell's highest level, moved by r²SCAN's step from its k-point to the true top, and the gap of 3.3 eV is HSE06's by our DFT code.", "As the Fermi level rises through the gap, the defect's charge goes from +2 to 0. (+2/0) lies 2.35 eV above the valence-band top and 0.98 eV below the conduction-band bottom. It takes more than one electron at once (negative U), and there the charge +1 lies 0.10 eV higher. No negative state was found to be stable in the gap.", "Counting from the valence-band top, the study from r²SCAN's energies, in the same gap, has (+2/0) at 2.29 eV.", "At a charge of +2, one Al atom nearby moves 1.4 Å away from the site, and then has 3 O at 1.79 to 1.87 Å. At a charge of 0, one Al atom nearby moves 1.4 Å away from the site, and then has 5 O at 1.81 to 2.16 Å.", "No run was made at a negative charge, since the search stops where PBEsol shows no level of the defect's own for more electrons, so such a state isn't ruled out.", "HSE06 often makes so wide a gap too narrow, by a few tenths of an eV or, in the widest, by over 2 eV, so levels may lie further from one edge or both than is given, and one just inside the true gap may be missed."]}, "run_times": {"this_property": ["Our DFT code, r²SCAN single point (14 atoms, 60 k-points): 17 s on 4 vCPUs (Intel Xeon).", "Our DFT code, HSE06 single point (14 atoms, 64 k-points): 25 s on 16 vCPUs (AMD EPYC).", "Our DFT code, r²SCAN single point with band energies (14 atoms, 180 k-points, bands at 4 k-points): 10 s on 4 vCPUs (Intel Xeon 6975P-C).", "Our DFT code, r²SCAN DFPT Γ-point phonons, permittivity and Born charges with their ground state (14 atoms, 90 k-points, further k-points of its own for the field's response): 3.3 min on 4 vCPUs (Intel Xeon Platinum 8375C).", "pydefect, finite-size charge corrections, 9 runs: 2 s each on 4 vCPUs, summing to 18 s.", "Its runs, timed or not, include those on the perfect crystal, and the semilocal search for the defect's structures."]}}